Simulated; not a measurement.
{"formula": "BaHgSe2", "space_group": "Pmc2_1", "property": "point defect", "of": {"defect": "Se on Hg's site", "site": ["Hg", "2b", 0.5, 0.3515, 0.8395]}, "method": {"name": "HSE06 supercell at one k-point, with the atoms held where r²SCAN+rVV10 left them after a search in PBEsol, and corrected for its size", "program": "VASP 6.6.1, with our DFT code for the band gap and the permittivities, and pydefect 0.10.1 for the correction"}, "notes": ["Charges from +4 to −2 were calculated, in a supercell of 64 atoms whose images lie 11.6 Å apart. There, at one mean-value k-point, away from Γ, VASP relaxed 24 defect structures with PBEsol, and then, with r²SCAN+rVV10, the best at each charge that the defect held. A relaxation stops, often at its first step in the second functional, once it is predicted to gain under 4 meV more in the first or 8 meV in the second, and that gain is counted. One that runs out of steps may have up to 50 meV left. The size correction (after Kumagai and Oba) uses a static permittivity of 13.6 to 16.4 by axis. Of two sites it is on the one that is lowest at a charge of +4, by 0.33 eV in PBEsol. Its other charges were started only there, and on another site its levels may differ.", "Only the nearest neighbours are listed, so longer bonds may be left out.", "The remaining notes are on the crystal's structure and ground state.", "Without spin–orbit coupling, a narrow gap in r²SCAN+rVV10 of a compound of Sb, Te, Hg or Tl can be too wide as well as too narrow."], "caution": "Some of these results are doubtful; see the notes after them.", "structure": {"cell": {"a": 4.374, "b": 14.906, "c": 7.608}, "sites": [["Ba", "2a", 0, 0.1012, 0], ["Ba", "2a", 0, 0.3916, 0.3201], ["Hg", "2b", 0.5, 0.1433, 0.5066], ["Hg", "2b", 0.5, 0.3515, 0.8395], ["Se", "2a", 0, 0.2263, 0.621], ["Se", "2b", 0.5, 0.0164, 0.2755], ["Se", "2b", 0.5, 0.2603, 0.1116], ["Se", "2b", 0.5, 0.4701, 0.6113]], "relaxed_in": "r²SCAN+rVV10", "starting_structure": "a measured one from the Crystallography Open Database"}, "values": {"host_band_gap_eV": 1.56, "stable_charges": [2, 1, 0, -2], "further_charges_may_be_stable": true, "transition_levels": [{"charges": "+2/+1", "above_valence_band_eV": 0.41, "below_conduction_band_eV": 1.16}, {"charges": "+1/0", "above_valence_band_eV": 0.63, "below_conduction_band_eV": 0.94}, {"charges": "0/-2", "above_valence_band_eV": 1.17, "below_conduction_band_eV": 0.39}]}, "ground_state": {"method": "r²SCAN+rVV10", "program": "our DFT code", "energy_above_hull_meV_per_atom": 0, "magnetic_order": "none"}, "notes_on_the_results": {"notes": ["VASP then ran HSE06 on five of the defect's structures and on the perfect cell, with the atoms held. Those are the states that were stable in r²SCAN or might become so, and the hybrid hasn't tested any other charge. The valence-band top is the perfect cell's highest level, moved by r²SCAN's step from its k-point to the true top, and the gap of 1.6 eV is HSE06's by our DFT code. These values leave out spin–orbit coupling, which narrows the ground state's gap by 0.08 eV.", "As the Fermi level rises through the gap, the defect's charge goes from +2 to +1, then 0, then −2. (+2/+1) lies 0.41 eV above the valence-band top and 1.16 eV below the conduction-band bottom. (+1/0) lies 0.63 eV above the valence-band top and 0.94 eV below the conduction-band bottom. (0/−2) lies 1.17 eV above the valence-band top and 0.39 eV below the conduction-band bottom. It takes more than one electron at once, but there the charge −1 lies 0.01 eV higher, so near that a negative U isn't shown.", "Counting from the valence-band top, the study from r²SCAN+rVV10's energies, in the same gap, has (+2/+1) at 0.29 eV; (+1/0) at 0.53 eV; (0/−2) at 1.10 eV.", "At a charge of +2, it has 3 Se at 2.35 to 2.40 Å, where Hg had 2 Se at 2.48 Å, and lies 1.2 Å off the site, and 2 Hg atoms have moved 0.6 to 0.8 Å off their sites. At a charge of +1, with one unpaired electron and 78% of the atoms' spin on three Se, it has 3 Se at 2.39 to 2.57 Å, where Hg had 2 Se at 2.48 Å, and lies 0.9 Å off the site, and one Hg atom has moved 0.8 Å away from the defect's site. At a charge of 0, it has 3 Se at 2.52 to 2.71 Å, where Hg had 2 Se at 2.48 Å, and lies 0.9 Å off the site. At a charge of −2, it has 3 Se at 2.52 to 3.05 Å, where Hg had 2 Se at 2.48 Å, and lies 0.5 Å off the site.", "The charge +1 is stable by only 0.11 eV, which is within this method's error, so it may not be stable at all."], "on_the_method": {"known_error": "This sort of defect wasn't checked systematically, but donors' levels deeper than 0.1 eV were 0.3 eV from measured ones on average, and anion vacancies' 0.5 eV."}}, "run_times": {"this_property": ["Our DFT code, r²SCAN single point, 2 runs (16 atoms): 19 s (24 k-points) and 53 s (80 k-points) on 4 vCPUs (AMD EPYC).", "Our DFT code, r²SCAN single point with band energies (16 atoms, 24 k-points, bands at 44 k-points): 22 s on 16 vCPUs (Intel Xeon).", "Our DFT code, r²SCAN single point with band energies, 2 runs (16 atoms, 24 k-points): 22 s (bands at 7 k-points) and 26 s (bands at 8 k-points) on 4 vCPUs (AMD EPYC).", "Our DFT code, HSE06 single point with band energies (16 atoms, 30 k-points, bands at 2 k-points): 3.6 min on 32 vCPUs (Intel Xeon).", "Our DFT code, r²SCAN single point with band energies (16 atoms, 40 k-points, bands at 4 k-points): 28 s on 4 vCPUs (AMD EPYC).", "Our DFT code, r²SCAN DFPT Γ-point phonons, permittivity and Born charges with their ground state (16 atoms, 60 k-points, 180-point k-mesh for the density and further k-points of its own for the field's response): 4.5 min on 16 vCPUs (AMD EPYC).", "pydefect, finite-size charge corrections, 28 runs: 2 to 3 s each on 4 vCPUs, summing to 65 s.", "Its runs, timed or not, include those on the perfect crystal, and the semilocal search for the defect's structures."]}}